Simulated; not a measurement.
{"formula": "Sr3Pm2UP6", "space_group": "C2/m", "property": "band gap", "method": {"name": "HSE06, without phonons or spin–orbit coupling, but for the values that name the coupling", "program": "our DFT code", "known_error": "In our three tests on gaps that end in an empty f level, HSE06 without spin–orbit coupling lay 0 to 1.1 eV above the measured optical gap."}, "notes": ["Real 4f levels can lie within the gap, and absorb light below it.", "Coordinates of k are in the reciprocal axes of the conventional cell.", "The remaining notes are on the crystal's structure and ground state.", "Pm is calculated as trivalent, with its 4f electrons held in the core, so their moment and levels are left out. Its PAW file is pslibrary's, regenerated with an added f projector that was set by agreement with VASP.", "The ground state's values with spin–orbit coupling are our DFT code's without it, plus the changes that VASP finds in r²SCAN, since our DFT code can't add it with our PAW files that hold 4f electrons in the core."], "caution": "The crystal's structure or ground state is in some doubt; see the notes after the results.", "structure": {"cell": {"a": 7.211, "b": 12.482, "c": 7.356, "beta": 109.13}, "sites": [["Sr", "2a", 0, 0, 0], ["Sr", "4g", 0, 0.3293, 0], ["Pm", "4h", 0, 0.166, 0.5], ["U", "2d", 0, 0.5, 0.5], ["P", "4i", 0.2637, 0, 0.7184], ["P", "8j", 0.2285, 0.3443, 0.7195]], "relaxed_in": "r²SCAN+rVV10", "starting_structure": "a calculated one from the Alexandria database"}, "values": {"band_gap_eV": 1.24, "gap_type": "indirect", "valence_top_at": "zone-boundary point k = (0, 1, 0.5)", "conduction_bottom_at": "zone-boundary point k = (0, 1, 0)", "least_direct_gap_eV": 1.27, "least_direct_gap_at": "zone-boundary point k = (0.5, 0.5, −0.5)", "band_gap_with_spin_orbit_eV": 1.13, "least_direct_gap_with_spin_orbit_eV": 1.15}, "ground_state": {"method": "r²SCAN+rVV10", "program": "our DFT code", "energy_above_hull_meV_per_atom": 29, "band_gap_eV": 0.76, "band_gap_with_spin_orbit_eV": 0.65, "magnetic_order_without_4f_moments": "none"}, "notes_on_the_results": {"notes": ["The gap with spin–orbit coupling is HSE06's, less the 0.11 eV that the coupling takes from the gap in VASP's r²SCAN on this structure. That is only an estimate, and may be too wide, since VASP's band edges weren't searched for. The least direct gap with it is estimated in the same way. The coupling can't be added in our DFT code, since our PAW files with 4f electrons in the core are only scalar-relativistic.", "The remaining notes are on the crystal's structure and ground state.", "The ground state's band edges weren't searched for again with spin–orbit coupling, so its gap with that may be too wide."]}, "run_times": {"this_property": ["Our DFT code, HSE06 single point with band energies (12 atoms, 63 k-points, bands at 6 k-points): 4.8 min on 16 vCPUs (Intel Xeon)."]}}